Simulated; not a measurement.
{"formula": "Ge3F8", "space_group": "P2_1/c", "property": "point defect", "of": {"defect": "S on F's site", "site": ["F", "4e", 0.0159, 0.5602, 0.3623]}, "method": {"name": "r²SCAN+rVV10 supercell at one k-point, searched from several starting structures in PBEsol, corrected for its size, and set against HSE06's band edges", "program": "VASP 6.6.1, with our DFT code for the band edges and the permittivity, and pydefect 0.10.1 for the correction", "known_error": "Twenty-four acceptors' levels were 0.26 eV from measured ones on average, and mostly too deep; formation energies were 0.5 eV off for Schottky and Frenkel pairs, nearly all in halides, and a like calculation of neutral oxygen vacancies was 0.8 eV off."}, "notes": ["Charges from +3 to −1 were calculated, in a supercell of 88 atoms whose images lie 10.1 Å apart. There, at one mean-value k-point, away from Γ, VASP relaxed 20 defect structures with PBEsol, and then, with r²SCAN+rVV10, the best at each charge that the defect held. A relaxation stops, often at its first step in the second functional, once it is predicted to gain under 4 meV more in the first or 8 meV in the second, and that gain is counted. One that runs out of steps may have up to 50 meV left. The size correction (after Kumagai and Oba) uses a static permittivity of 6 to 34 by axis. Of three sites it is on the one that is lowest at a charge of −1, by 0.43 and 0.61 eV in PBEsol. Its other charges were started only there, and on another site its levels may differ. Of the four sites that F has, only three were calculated.", "Only the nearest neighbours are listed, so longer bonds may be left out.", "The remaining notes are on the crystal's structure and ground state.", "The gap of a halide in r²SCAN+rVV10 is typically 25 to 35% too narrow, by our tests."], "caution": "Some of these results are doubtful; see the notes after them.", "values": {"stable_charges": null, "transition_levels": null, "formation_energy_with_fermi_level_at_valence_band_top_eV": null, "formation_energy_with_fermi_level_in_mid_gap_eV": null}, "structure": {"cell": {"a": 4.86, "b": 5.038, "c": 12.606, "beta": 111.89}, "sites": [["Ge", "2a", 0, 0, 0], ["Ge", "4e", 0.3748, 0.0926, 0.3317], ["F", "4e", 0.0159, 0.5602, 0.3623], ["F", "4e", 0.219, 0.6952, 0.0584], ["F", "4e", 0.3317, 0.1867, 0.0375], ["F", "4e", 0.4127, 0.0799, 0.752]], "relaxed_in": "r²SCAN+rVV10", "starting_structure": "a calculated one from the Materials Project"}, "ground_state": {"method": "r²SCAN+rVV10", "program": "our DFT code", "energy_above_hull_meV_per_atom": 0, "magnetic_order": "none"}, "notes_on_the_results": {"notes": ["The band edges are HSE06's, by our DFT code, 5.9 eV apart. Aligned by the mean electrostatic potential, HSE06's valence-band top lies 0.44 eV below r²SCAN+rVV10's, and its conduction-band bottom 0.47 eV above r²SCAN+rVV10's, whose gap is 4.96 eV with the supercell's settings. Unless it is said below, a deep level stays put while those edges move, so its depth changes by that edge's shift.", "The defect's levels aren't settled, since the perfect crystal itself may gain by the distortion that the defect sets off.", "What follows is what came out all the same, and none of it is settled. As the Fermi level rises through the gap, the defect's charge goes from +3 to +1, then −1. (+3/+1) lies 1.51 eV above the valence-band top and 4.36 eV below the conduction-band bottom. It takes more than one electron at once (negative U), and there the charge +2 lies 0.25 eV higher. (+1/−1) lies 2.18 eV above the valence-band top and 3.70 eV below the conduction-band bottom. It takes more than one electron at once (negative U), and there the charge 0 lies 0.14 eV higher.", "At a charge of −1, it has 3 Ge at 2.20 to 2.65 Å, where F had 2 Ge at 1.79 to 2.48 Å, and lies 0.5 Å off the site. At a charge of +1, it has 2 Ge at 2.16 to 2.34 Å, where F had 1 Ge at 1.79 Å, and lies 0.6 Å off the site, and one F atom has moved 2.1 Å off its site. At a charge of +3, it has 3 Ge at 2.20 to 2.49 Å, where F had 2 Ge at 1.79 to 2.48 Å, and lies 0.7 Å off the site, and one F atom has moved 1.9 Å off its site.", "Formation energy, not settled: 1.08 eV with the Fermi level in mid-gap (−3.36 eV at the valence-band top and −1.86 eV at the conduction-band bottom), under the conditions of growth that favour the defect most, with chemical potentials, counted from the elements at 0 K, of −0.15 eV for S and −3.00 eV for F, in equilibrium with solid GeF₄ from our own calculations and solid GeS₂ from the Materials Project. Where the energy is below zero, the defect would form until it had moved the Fermi level.", "At a charge of 0 the defect can capture an electron from the conduction-band bottom, which frees 3.84 eV. Its luminescence isn't settled, since its levels aren't, so these numbers are only for information. The atoms then move, by 4.8 amu^½ Å in mass-weighted distance, and give 1.56 eV to phonons, so the emission peaks at 2.28 eV. Of that relaxation, 0.51 eV is the correction for the cell's size, mostly for the ions' polarisation beyond it. The motion and its forces are only those within the cell. By the forces that set off that motion, the phonons' mean energy is 49 meV, and so the Huang–Rhys factor is 32. That makes the band 0.65 eV wide at half its height in the cold, and 0.76 eV at 300 K. The two states' parabolas cross 0.83 eV up, which is the classical barrier to capture without light. Any error in HSE06's gap passes into these energies. This capture is at the level (0/−1), 2.04 eV above the valence-band top and 3.84 eV below the conduction-band bottom. That isn't among the levels above, since the state at a charge of 0 misses being stable by 0.14 eV where it comes nearest. In that state, with one unpaired electron and 75% of the atoms' spin on one Ge and one S, it has 2 Ge at 2.30 to 2.35 Å and 1 F at 2.77 Å, where F had 2 Ge at 1.79 to 2.48 Å and 1 F at 2.86 Å, and lies 0.6 Å off the site."]}, "run_times": {"this_property": ["Our DFT code, r²SCAN single point (22 atoms, 32 k-points): 11 s on 4 vCPUs (AMD EPYC).", "Our DFT code, r²SCAN single point (22 atoms, 128 k-points): 10 s on 16 vCPUs (AMD EPYC).", "Our DFT code, r²SCAN single point with band energies, 3 runs (22 atoms, 32 k-points): from 8 s (bands at 27 k-points) to 13 s (bands at 91 k-points) on 16 vCPUs (AMD EPYC), summing to 31 s.", "Our DFT code, HSE06 single point with band energies (22 atoms, 18 k-points, bands at 3 k-points): 80 s on 16 vCPUs (AMD EPYC).", "Our DFT code, r²SCAN single point with band energies (22 atoms, 64 k-points, bands at 4 k-points): 3 s on one H100 GPU.", "Our DFT code, r²SCAN DFPT Γ-point phonons, permittivity and Born charges with their ground state (22 atoms, 32 k-points, further k-points of its own for the field's response): 2.0 min on 16 vCPUs (Intel Xeon).", "pydefect, finite-size charge corrections, 23 runs: 2 to 3 s each on 4 vCPUs (Intel Xeon), summing to 51 s.", "Its runs, timed or not, include those on the perfect crystal, and any on an element, but not those behind its hull of competing phases."]}}